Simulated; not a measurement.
{"formula": "CaBiOsO6", "space_group": "P-31c", "property": "Mössbauer parameters", "of": {"nucleus": "189Os"}, "method": {"name": "r²SCAN", "program": "dft", "known_error": "These runs use the DFT code's usual PAW data, as the ground state did."}, "notes": ["The parameters are for atoms at rest. Velocities are for the γ ray of 36.2 keV. The coupling is eQVzz, for the ground level's tabulated quadrupole moment Q of +860 mb (Stone, IAEA, INDC(NDS)-0833, 2021).", "The hyperfine field rests on the calculated magnetic order, leaves out its orbital and dipolar parts, which can be as large, and isn't given as a value. It has hardly been tested at this nucleus, and may be several times off.", "The isomer shift is against a source of ¹⁸⁹Ir, from the density at the nucleus by a straight line that is fitted to the measured shifts of 5 sites. So few sites, none of them in an alloy, make the known error itself unsure, and three of them are complex ions, which we calculated in salts of our own choice. We haven't compared this nucleus's calculated couplings with measured ones.", "Spin–orbit coupling is left out, which can move the gradients at and beside Bi and Os. In our tests it moved some heavy elements' by next to nothing, and Bi's in Bi₂Se₃ by over half.", "The gradients are those of the magnetic state, whose order, uneven filling of the orbitals or slight distortion can give a site a gradient or an asymmetry that the structure's symmetry forbids.", "The gradient at Os depends on how its open d shell is filled, which spin–orbit coupling, left out here, can change. In our tests on four salts of Fe with nearly degenerate d orbitals, the splittings were mostly 1.6 to 3 times too large.", "The remaining notes are on the crystal's structure and ground state.", "Without a U, r²SCAN can turn an insulating oxide or halide with moments into a metal.", "The magnetic orders were compared without spin–orbit coupling, which is strong on Os, and can change which is lowest.", "r²SCAN can give a metal moments that are too large, or that the real one lacks, and can choose the wrong order."], "values": {"sites": {"Os": {"isomer_shift_mm_per_s": -1.36, "quadrupole_coupling_mm_per_s": 10.08, "Vzz_1e21_V_per_m2": 14.1, "asymmetry": 0.0, "Vzz_axis": "along c", "contact_hyperfine_field_T": null}}}, "structure": {"cell": {"a": 5.552, "c": 9.376}, "sites": [["Ca", "2b", 0, 0, 0], ["Bi", "2c", "1/3", "2/3", 0.25], ["Os", "2d", "2/3", "1/3", 0.25], ["O", "12i", 0.0493, 0.3828, 0.637]], "relaxed_in": "r²SCAN", "starting_structure": "a calculated one from the Alexandria database"}, "ground_state": {"method": "r²SCAN", "program": "dft", "energy_above_hull_meV_per_atom": 15, "magnetic_order": "ferromagnetic"}, "notes_on_the_results": {"notes": ["At Os the calculation gives a contact hyperfine field of −45.1 T, counted as positive along the crystal's net spin moment.", "By Löwdin's projections in the DFT code, Os's d orbitals hold 5.55 electrons, and dxy + dx²−y² − (dxz + dyz)/2 − dz² is +0.06, with z along the axis of Vzz. These counts move charge from anions to cations, so they compare only between sites with like neighbours, and to about 0.03 electron. A positive imbalance makes Vzz more positive, but uneven p orbitals, which aren't counted, often outweigh it."]}, "run_times": {"this_property": ["r²SCAN single point with electric field gradients (18 atoms, 768 k-points, spin-polarised): 2.5 min on 16 vCPUs (Intel Xeon).", "r²SCAN single point with electric field gradients on a coarser k-mesh as a check (18 atoms, 360 k-points, spin-polarised): 44 s on 16 vCPUs (Intel Xeon).", "r²SCAN single point (18 atoms, 360 k-points, spin-polarised): 71 s on 16 vCPUs (Intel Xeon).", "Together these used 70 vCPU-minutes."]}}